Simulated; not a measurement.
{"formula": "CsBr", "space_group": "Pm-3m", "property": "the optical frequencies, with the atoms that move in each", "method": {"name": "lattice dynamics at Γ, starting from the crystal as relaxed in HSE06", "program": "our DFT code", "run_in": "HSE06", "as_run": ["Our DFT code calculated the vibrations at Γ by perturbation theory in HSE06, for the relaxed crystal."], "in_general": "The harmonic frequencies at the zone centre of the primitive cell are calculated in the ground state's own method and magnetic order, for a metal or an insulator. They leave out the longitudinal shift, anharmonicity and the rest of the zone, so they can't show that a crystal is stable. Against 15 or more crystals' measurements, r²SCAN's and HSE06's highest frequency was typically 2 or 3% off, more if soft. Our DFT code gives the force constants, or VASP the forces on displaced atoms, from which our own scripts take them. The scripts impose the crystal's symmetry and the acoustic sum rule, and find the modes."}, "notes": ["Our DFT code calculated the vibrations at Γ by perturbation theory in HSE06, for the relaxed crystal."], "structure": {"cell": {"a": 4.357}, "sites": [["Cs", "1a", 0, 0, 0], ["Br", "1b", 0.5, 0.5, 0.5]], "relaxed_in": "HSE06", "starting_structure": "a measured one from the Crystallography Open Database"}, "values": {"lowest_optical_vibration_at_Γ_in_cm⁻¹": 59, "highest_vibration_at_Γ_without_the_longitudinal_shift_in_cm⁻¹": 59}, "notes_on_the_results": {"notes": ["Optical vibrations at Γ in cm⁻¹: 59 (×3). Its kinetic energy is 62% Br and 38% Cs. In a polar crystal these are the transverse frequencies.", "Each element's frequency in cm⁻¹, if one of its atoms moved in every primitive cell, all in step, with the other atoms held, as a root mean square over sites and directions: Cs 36 and Br 47. The root mean square of all the frequencies at Γ, with the three acoustic ones as zero, is 42 cm⁻¹."]}, "run_times": {"this_calculation": ["Our DFT code, HSE06 DFPT Γ-point phonons with their ground state (2 atoms, 108 k-points): 56 s on 16 vCPUs (Intel Xeon)."]}}